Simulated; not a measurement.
{"formula": "YRuGa4", "space_group": "Pmma", "property": "orbital make-up of the electronic states", "method": {"name": "r²SCAN, with Löwdin's projections of the states", "program": "our DFT code", "known_error": "In our tests on 61 crystals, our DFT code and VASP agreed within 0.05 eV on a centre and 1 point on a share nine times in ten, but another choice of orbitals often changes a share by 10 to 60% of itself, and typically moves a centre by 0.1 eV, or by 0.3 for an early metal's d and 0.7 for a metal's p."}, "notes": ["Our DFT code projects the states on free atoms' orbitals, made orthogonal by Löwdin's method, and our own script averages over energy, so counts and shares are approximate.", "A shell's centre is the mean energy of the middle 80% of its filled states, over all its element's atoms, and its marks are the means around their 10% and 90% points. Its count includes its share of the bonds, so a formally empty shell has one too.", "Energies are from the Fermi level, and states are counted down to −12 eV, or −17 for Y 4d, Ga 4s and Ga 4p. A shell may have gaps between its marks, so its centre is a mean and needn't be a level. Weight in a distant band can pull a mark far out, and the centre too.", "Densities of states are of both spins, and are converged to about 5%, except beside narrow peaks and in dips. Those at the Fermi level are averaged over about 0.1 eV, so beside a steep edge they take in its tail.", "The rest of the states lies in shells that aren't named, such as most elements' outer s, or in no orbital, as between the atoms. Most metals' empty p shells aren't projected on, so their neighbours' counts and shares take in part of that weight.", "The d shell of Y is wide enough to take in part of the neighbours' states, so its weight in the filled states and at the Fermi level can be too high."], "structure": {"cell": {"a": 7.722, "b": 4.05, "c": 6.823}, "sites": [["Y", "2e", 0.25, 0, 0.3712], ["Ru", "2e", 0.25, 0, 0.8009], ["Ga", "2a", 0, 0, 0], ["Ga", "2f", 0.25, 0.5, 0.0475], ["Ga", "4j", 0.0645, 0.5, 0.6788]], "relaxed_in": "r²SCAN", "starting_structure": "a calculated one from the Alexandria database"}, "values": {"filled_shells": {"Y 4d": {"electrons_per_atom": 2.1, "centre_eV": -2.54, "lower_mark_eV": -6.8, "upper_mark_eV": -0.5}, "Ru 4d": {"electrons_per_atom": 7.5, "centre_eV": -2.46, "lower_mark_eV": -4.9, "upper_mark_eV": -0.8}, "Ga 4s": {"electrons_per_atom": 1.0, "centre_eV": -6.6, "lower_mark_eV": -9.7, "upper_mark_eV": -2.9}, "Ga 4p": {"electrons_per_atom": 2.0, "centre_eV": -3.44, "lower_mark_eV": -8.1, "upper_mark_eV": -0.6}}, "states_at_the_fermi_level_per_eV_per_atom": 0.3, "mean_states_per_eV_per_atom_in_ranges_from_the_fermi_level": {"−1.5 to 0 eV": 0.54, "−0.3 to 0 eV": 0.4, "0 to 0.3 eV": 0.23, "0 to 1.5 eV": 0.29}, "shares_at_the_fermi_level_percent": {"Ga 4p": 47, "Ru 4d": 27, "Y 4d": 18, "Ga 4s": 5, "the rest": 3}, "states_at_the_fermi_level_per_eV_per_atom_of_its_element": {"Y 4d": 0.33, "Ru 4d": 0.49, "Ga 4s": 0.021, "Ga 4p": 0.21}}, "ground_state": {"method": "r²SCAN", "program": "our DFT code", "energy_above_hull_meV_per_atom": 48, "magnetic_order": "none"}, "notes_on_the_results": {"notes": ["Within 1.5 eV of the Fermi level the density of states, per eV and atom and averaged over about 0.1 eV, is highest (0.75) at −0.85 eV. Within 1.5 eV of the Fermi level it is lowest (0.17) at +0.40 eV."]}, "run_times": {"this_property": ["Our DFT code, r²SCAN single point with density of states (12 atoms, 225 k-points, 1,440-point k-mesh for the density of states): 33 s on 16 vCPUs (AMD EPYC)."]}}